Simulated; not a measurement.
{"formula": "SrSnGeO5", "space_group": "C2/c", "property": "surface energy and band edges", "of": {"face": "(1 0 0)", "termination": "O, with O at 0.51 Å and SrSnGeO at 1.17 Å beneath it as cut"}, "method": {"name": "r²SCAN on a slab, with HSE06 for the band edges that are marked so", "program": "dft", "known_error": "In our tests on ten faces, ionisation energies were on average 0.4 eV off in HSE06 and 0.8 in r²SCAN, and up to 1.1 and 1.7 too low (MgO), and seven faces' affinities 0.3 and 0.4 eV off on average, and up to 0.9 and 1.2; the surface energy is untested."}, "notes": ["The band edges are the crystal's own, and leave out the face's states in the gap.", "The cut breaks 5.9 Sn–O (2.12 Å) and 5.9 Sr–O (2.54 Å) bonds per nm², for the two new faces together.", "The slab is bare and stoichiometric. A learned potential (PET-OMat) chose its cut and starting positions, from which r²SCAN relaxed it, with its middle held. A reconstruction may have been missed.", "The values leave out spin–orbit coupling.", "The remaining notes are on the crystal's structure and ground state.", "The gap in r²SCAN is typically 20 to 30% too narrow, by our tests."], "values": {"surface_energy_J_per_m2": 0.71, "ionisation_energy_eV": 7.03, "electron_affinity_eV": 3.75, "ionisation_energy_hse06_eV": 7.82, "electron_affinity_hse06_eV": 3.48, "gap_at_face_eV": 2.62, "filled_surface_states_above_valence_top_eV": 0.47, "empty_surface_states_below_conduction_bottom_eV": 0.19, "tensile_surface_stress_averaged_over_directions_N_per_m": 2.0, "outer_atoms_move_out_from_slab_middle_A": {"O": -0.18}}, "structure": {"cell": {"a": 6.917, "b": 9.322, "c": 7.32, "beta": 113.36}, "sites": [["Sr", "4e", 0, 0.3351, 0.25], ["Sn", "4a", 0, 0, 0], ["Ge", "4e", 0, 0.6856, 0.25], ["O", "4e", 0, 0.0766, 0.25], ["O", "8f", 0.1045, 0.2074, 0.6125], ["O", "8f", 0.1844, 0.4318, 0.9203]], "relaxed_in": "r²SCAN", "starting_structure": "a calculated one from the Alexandria database", "slab": {"atoms": 96, "thickness_A": 19.1, "surface_cell": {"a": 7.32, "b": 9.32, "gamma": 90.0}}}, "ground_state": {"method": "r²SCAN", "program": "dft", "energy_above_hull_meV_per_atom": 0, "magnetic_order": "none"}, "run_times": {"this_property": ["The learned potential PET-OMat, first guess at the structure, which DFT may not use (16 atoms): 13 s on 4 vCPUs (AMD EPYC).", "The learned potential PET-OMat, screening and relaxations of candidate slabs, 3 runs (at most 128 atoms): from 99 s (1 face) to 14 min (14 faces) on 16 vCPUs (AMD EPYC), summing to 19 min.", "r²SCAN relaxation in a fixed cell (64 atoms, 6 k-points, cell with vacuum, 5 steps): 61 s on 4 vCPUs (AMD EPYC 9R45).", "r²SCAN relaxation in a fixed cell, 5 runs (cell with vacuum): from 26 s (64 atoms, 6 k-points, 6 steps) to 98 s (96 atoms, 6 k-points, 7 steps) on 16 vCPUs, summing to 3.9 min.", "r²SCAN single point, 6 runs: from 10 s (16 atoms, 54 k-points) to 63 s (64 atoms, 6 k-points, cell with vacuum) on 4 vCPUs, summing to 3.6 min.", "r²SCAN single point, 6 runs (cell with vacuum): from 20 s (48 atoms, 12 k-points) to 83 s (96 atoms, 6 k-points) on 16 vCPUs (Intel Xeon), summing to 3.7 min.", "r²SCAN single point with band energies, 3 runs (cell with vacuum): from 55 s (48 atoms, 12 k-points, bands at 29 k-points) to 1.8 min (96 atoms, 6 k-points, bands at 17 k-points) on 16 vCPUs (Intel Xeon), summing to 4.5 min.", "r²SCAN single point with band energies, 2 runs (16 atoms, bands at 1 k-point): 12 s (24 k-points) and 14 s (45 k-points) on 4 vCPUs (Intel Xeon).", "HSE06 single point with band energies (16 atoms, 24 k-points, bands at 1 k-point): 20 s on 16 vCPUs (Intel Xeon).", "HSE06 single point, 3 runs (cell with vacuum): from 62 s (64 atoms, 4 k-points) to 1.8 min (32 atoms, 6 k-points) on 16 vCPUs, summing to 4.5 min.", "Together these used 9.9 vCPU-hours.", "These runs were for 3 cuts of its faces together."]}}